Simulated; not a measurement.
{"formula": "CaZnFe(AsO4)2(O2)", "space_group": "P-1", "property": "surface energy and band edges", "of": {"face": "(0 1 0)", "terminations": ["Ca (out of CaFe), with O at 1.19 Å beneath it as cut", "O, with Fe (out of CaFe) at 0.42 Å and O at 0.84 Å beneath it as cut"]}, "method": {"name": "r²SCAN+U (U = 2.5 eV on Fe) on a slab, with HSE06 for the band edges that are marked so", "program": "dft", "known_error": "Magnets with a gap are untested, and on ten faces of other crystals ionisation energies were on average 0.8 eV too low in r²SCAN and 0.4 eV off in HSE06, and up to 1.7 and 1.1 too low. No slab in those tests had a U."}, "notes": ["The slab was started in the crystal's magnetic order, and no other was tried at the face.", "The band edges are the crystal's own, and leave out the face's states in the gap, which either side may hold.", "The moments are sizes, for each element's outermost atoms, however deep those lie. Each is within a sphere whose radius is about 0.4 of its atom's shortest bond, so a change in that bond at the face changes the value by that alone.", "The cut isn't flat, but goes round some atoms.", "The cut breaks 8.1 Ca–O (2.27 to 2.61 Å), 5.4 Fe–O (1.97 to 1.99 Å) and 2.7 Zn–O (2.23 Å) bonds per nm², for the two new faces together.", "The slab's two sides differ, so its energy and stress are their means, and any pair of numbers is in the order of the terminations.", "With a U, the d or f electrons at a face may have several states, and no other was sought.", "The slab is bare and stoichiometric. A learned potential (PET-OMat) chose its cut and starting positions, from which r²SCAN+U relaxed it, with its middle held. A reconstruction may have been missed.", "The remaining notes are on the crystal's structure and ground state.", "In our tests on oxides, the gap in r²SCAN with a U missed measured ones by 0.5 eV on average, and was about as often too wide as too narrow.", "r²SCAN+U can choose the wrong magnetic order, or give one to a crystal that really has none."], "caution": "Some of these results are doubtful; see the notes after them.", "values": {"mean_surface_energy_J_per_m2": 0.74, "ionisation_energy_eV": [5.78, 7.46], "electron_affinity_eV": [4.84, 6.51], "ionisation_energy_hse06_eV": [6.66, 8.46], "electron_affinity_hse06_eV": [4.38, 6.18], "filled_surface_states_above_valence_top_eV": 0.14, "empty_surface_states_below_conduction_bottom_eV": 0.12, "mean_tensile_surface_stress_averaged_over_directions_N_per_m": -0.6, "outer_atoms_move_out_from_slab_middle_A": [{"Ca": -0.98}, {"O": 1.11}], "moment_within_spheres_of_topmost_atoms_μB": [{"O": 0.01, "Fe": 3.94}, {"O": 0.47, "Fe": 3.66}], "their_moment_within_spheres_in_the_crystal_μB": [{"O": 0.09, "Fe": 3.95}, {"O": 0.37, "Fe": 3.95}]}, "structure": {"cell": {"a": 5.202, "b": 5.258, "c": 7.41, "alpha": 73.66, "beta": 73.82, "gamma": 76.55}, "sites": [["Ca", "1a", 0, 0, 0], ["Zn", "1g", 0, 0.5, 0.5], ["Fe", "1f", 0.5, 0, 0.5], ["As", "2i", 0.4374, 0.4203, 0.7889], ["O", "2i", 0.0841, 0.0845, 0.4536], ["O", "2i", 0.2214, 0.665, 0.2491], ["O", "2i", 0.277, 0.2735, 1.0037], ["O", "2i", 0.3375, 0.3105, 0.6211], ["O", "2i", 0.3474, 0.7618, 0.7443]], "relaxed_in": "r²SCAN+U (U = 2.5 eV on Fe)", "starting_structure": "a calculated one from the Alexandria database", "slab": {"atoms": 150, "thickness_A": 24.9, "surface_cell": {"a": 5.2, "b": 14.27, "gamma": 85.7}}}, "ground_state": {"method": "r²SCAN+U", "program": "dft", "energy_above_hull_meV_per_atom": 88, "magnetic_order": "antiferromagnetic"}, "notes_on_the_results": {"notes": ["Relaxing moves O atoms by up to 2.6 Å, so the values are of a face that has rearranged, and may no longer end as it was cut."]}, "run_times": {"this_property": ["The learned potential PET-OMat, first guess at the structure, which DFT may not use (30 atoms): 10 s on 4 vCPUs (AMD EPYC).", "The learned potential PET-OMat, screening and relaxations of candidate slabs, 6 runs: from 13 s (at most 96 atoms) to 11 min (at most 200 atoms, 4 faces) on 16 vCPUs, summing to 35 min.", "r²SCAN+U single point, 16 runs (spin-polarised): from 20 s (30 atoms, 90 k-points) to 12 min (180 atoms, 12 k-points, cell with vacuum) on 16 vCPUs, summing to 63 min.", "r²SCAN+U single point, 2 runs (spin-polarised, cell with vacuum): 30 min (150 atoms, 44 k-points) and 66 min (180 atoms, 35 k-points) on 32 vCPUs (Intel Xeon).", "r²SCAN+U relaxation in a fixed cell, 6 runs (spin-polarised, cell with vacuum): from 69 s (60 atoms, 15 k-points, 7 steps) to 8.9 min (150 atoms, 10 k-points, 8 steps) on 16 vCPUs, summing to 31 min.", "r²SCAN+U single point with band energies, 5 runs (spin-polarised): from 16 s (30 atoms, 24 k-points, bands at 1 k-point) to 13 min (180 atoms, 12 k-points, bands at 17 k-points, cell with vacuum) on 16 vCPUs, summing to 26 min.", "HSE06 single point with band energies (30 atoms, 24 k-points, bands at 4 k-points, spin-polarised): 60 s on 16 vCPUs (AMD EPYC).", "HSE06 single point, 3 runs (spin-polarised, cell with vacuum): from 7.7 min (60 atoms, 8 k-points) to 45 min (90 atoms, 8 k-points) on 16 vCPUs, summing to 76 min.", "Together these used 113 vCPU-hours.", "These runs were for 4 cuts of its faces together."]}}